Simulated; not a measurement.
{"formula": "Cu2NiAsO6", "space_group": "C2/c", "property": "effective masses", "method": {"name": "r²SCAN+U without spin–orbit coupling or phonons, as the bare bands' conductivity masses, averaged over each edge's carriers at 300 K", "program": "The DFT code and BoltzTraP2 26.3.1"}, "notes": ["A carrier's mass is the harmonic mean over directions.", "The distance to the next band is the least at one k-point, among the states within 0.1 eV of the edge.", "The moments are held in their order, which a real crystal may have lost at 300 K. Another order, even of nearly the same energy, can halve or double a heavy mass.", "These masses can depend strongly on the U, and with the same U two codes differed by a quarter in one of our tests. Real carriers in such a crystal may hop as small polarons, which are left out.", "Coordinates of k are in the reciprocal axes of the conventional cell.", "The remaining notes are on the crystal's structure and ground state.", "r²SCAN binds monovalent Cu in oxides too weakly against divalent Cu and the metal, by about 0.1 eV for each Cu atom in our test against measurement. So it makes Cu₂O unstable against CuO and Cu, though the real one is stable.", "r²SCAN+U can choose the wrong magnetic order, or give one to a crystal that really has none."], "caution": "Some of these results are doubtful; see the notes after them.", "structure": {"cell": {"a": 9.62, "b": 8.372, "c": 4.962, "beta": 83.47}, "sites": [["Cu", "8f", 0.2279, 0.1342, 0.2379], ["Ni", "4e", 0, 0.4203, 0.25], ["As", "4e", 0, 0.7778, 0.25], ["O", "8f", 0.1124, 0.2686, 0.0333], ["O", "8f", 0.1052, 0.4097, 0.5857], ["O", "8f", 0.1208, 0.095, 0.5819]], "relaxed_in": "r²SCAN+U (U = 2.4 eV on Ni)", "starting_structure": "a calculated one from the Alexandria database"}, "values": {"electron_mass_mₑ": 5.8, "electron_masses_by_direction_mₑ": {"along b": 2.9, "at 30° from the normal to the ab plane": 7.8, "at 4° from [101]": 20}, "electron_density_of_states_mass_mₑ": 9.5, "effective_density_of_conduction_states_at_300_K_per_cm3": 7.3e+20, "conduction_bottom_at": "zone-boundary point k = (0.5, 0.5, 0)", "distance_to_the_next_conduction_band_of_its_spin_eV": 0.51, "hole_mass_mₑ": 3.9, "hole_masses_by_direction_mₑ": {"at 7° from the normal to the bc plane": 2.9, "along b": 4.2, "at 7° from c": 5.2}, "hole_density_of_states_mass_mₑ": 3.6, "effective_density_of_valence_states_at_300_K_per_cm3": 1.7e+20, "valence_top_at": "Γ", "distance_to_the_next_valence_band_of_its_spin_eV": 0.03}, "ground_state": {"method": "r²SCAN+U", "program": "dft", "energy_above_hull_meV_per_atom": 109, "magnetic_order": "antiferromagnetic"}, "notes_on_the_results": {"notes": ["HSE06 puts the valence top near k = (0.02, 0.49, −0.45), so the holes' masses may differ from these.", "The gap of these bands, 0.62 eV, is well under HSE06's, 2.38, but HSE06 can overstate the gaps of such compounds, so either may be the nearer.", "The remaining notes are on the crystal's structure and ground state.", "The crystal's relaxation moved far from the starting structure.", "The crystal has moments on Cu, which has no U, and in our tests on such compounds the gap in r²SCAN+U was typically a third of HSE06's."], "on_the_method": {"known_error": "We have no test on magnets or on bands as narrow as its electrons' and holes', whose masses depend strongly on the functional and the U, and whose real carriers often hop as small polarons."}}, "run_times": {"this_property": ["r²SCAN+U single point with band energies, 4 runs (20 atoms, 192 k-points, spin-polarised): from 45 s (bands at 93 k-points) to 1.7 min (bands at 320 k-points) on 16 vCPUs (AMD EPYC), summing to 5.4 min.", "BoltzTraP2, band interpolation and Boltzmann transport (20 atoms, 10 bands, 348 irreducible k-points): 5 s on 4 vCPUs (AMD EPYC).", "Together these used 86 vCPU-minutes."]}}